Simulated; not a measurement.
{"formula": "SnTe2", "space_group": "P2_1/m", "property": "Seebeck coefficient against doping and temperature", "of": {"carriers": "electrons"}, "method": {"name": "Boltzmann equation at a constant relaxation time, on HSE06's bands with spin–orbit coupling, as our own script fitted them to its levels and r²SCAN's", "program": "The DFT code and BoltzTraP2 26.3.1", "known_error": "In our tests on five undoped semimetals at 300 K, it had the wrong sign in two, and missed the measured coefficients by 8 to 79 μV/K, while it gave another, Fe₂VAl, a false gap of about 1 eV. In later tests with the DFT code on ScAs and WSi₂, whose bands overlap by over 1 eV, it had the right signs, and missed their small coefficients by up to 7 μV/K. Our only test on a doped crystal whose bands overlap by over 0.1 eV in r²SCAN was Cu₃SbSe₄, which is really a semiconductor, and there it missed measured coefficients by up to 370 μV/K."}, "notes": ["BoltzTraP2 interpolated the bands from 824 k-points that symmetry leaves distinct, and misses further points near the edges by about 15 meV.", "Each mass is that of one parabolic band with as many electrons and the same conductivity or Seebeck coefficient. Those are of the electrons alone, and count the undoped crystal's own among them.", "The values without an axis are for grains of all orientations side by side. In so low a symmetry the axes are the conductivity's principal ones, which are found anew at each doping and temperature.", "While one sign of carrier conducts, the coefficient depends on how the relaxation time changes with energy, and not on its length. The second set of values has scattering in proportion to the density of states, which in doped crystals missed measurements by more, nearly always falling short, and sometimes had the wrong sign. Among undoped semimetals it had the measured sign in CoSi, NbP, NbAs, TaAs and ScAs, but on r²SCAN's bands not in Fe₂VAl.", "Doping only moves the Fermi level in the static crystal's bands, which is crude at 10²¹ per cm³. Phonon drag and polarons are left out, and whether the crystal can be so doped or so heated isn't calculated."], "caution": "Some of these results are doubtful; see the notes after them.", "structure": {"cell": {"a": 6.234, "b": 4.261, "c": 7.416, "beta": 100.94}, "sites": [["Sn", "2e", 0.0328, 0.25, 0.237], ["Te", "2e", 0.2659, 0.25, 0.9255], ["Te", "2e", 0.6748, 0.25, 0.5383]], "relaxed_in": "r²SCAN+rVV10", "starting_structure": "a calculated one from the Open Quantum Materials Database"}, "values": {"seebeck_coefficient_microvolt_per_K": null}, "ground_state": {"method": "r²SCAN+rVV10", "program": "dft", "energy_above_hull_meV_per_atom": 48, "magnetic_order": "none"}, "notes_on_the_results": {"notes": ["The interpolation misses further points near the edges by about 15 meV and puts a band edge 40 meV beyond every calculated level, which is more than our check allows. So the figures are only a guide, and aren't counted as this crystal's values.", "The bands are r²SCAN's, corrected by a fit to HSE06's own levels at 63 k-points. Near the edges the fit misses a point that is left out of it by about 14 meV, on average.", "The bands have an overlap of 0.45 eV, against an overlap of 0.34 eV in r²SCAN with spin–orbit coupling. A narrow gap or an overlap can change much with the method, and these results with it. HSE06 was made self-consistent on a thin k-mesh, which can widen a narrow gap by about 0.05 eV.", "Within 0.3 eV of their bottom, the conduction bands have minima at a point near k = (0.25, 0, −0.48) (2 valleys), at a point near k = (0.35, 0, −0.15) (2 valleys, 0.02 eV higher) and at Γ (one valley, 0.04 eV higher). Here k is in the reciprocal axes of the conventional cell. Valleys with a barrier of under 15 meV between them count as one.", "If the real crystal has a gap, even HSE06 may leave it too narrow or closed, since the structure was relaxed without one, which can move the bonds that set it.", "The undoped crystal's own electrons and holes change the coefficient by 10 μV/K or more up to 10²⁰ per cm³ at 300 K, up to 10²¹ at 600 K and up to 10²¹ at 900 K, and the second set's often at heavier doping and lower temperature too. Those values, of which some even have their sign reversed, hang on the overlap, and on giving electrons and holes the same relaxation time.", "The undoped values hang on the overlap, and the coefficient above all on the assumption that electrons and holes have the same relaxation time. At 300, 600 and 900 K the two sets disagree even in its sign, so the bands alone don't settle it.", "The highest power factor is sought among the dopings of 10¹⁷ to 10²¹ per cm³ that give the coefficient the carriers' own sign, and leave the Fermi level within 0.5 eV of the overlap. At 300, 600 and 900 K it is still rising at one of those limits. At 300, 600 and 900 K its coefficient is under 100 μV/K in size, so the carriers' own conduction of heat would leave a poor thermoelectric.", "The remaining notes are on the crystal's structure and ground state.", "Another structure of this formula, one built by analogy with a form of SnS₂, in space group P6_3mc, lies 5 meV per atom below the crystal."]}, "run_times": {"this_property": ["r²SCAN single point, 2 runs (6 atoms): 8 s (48 k-points) and 37 s (448 k-points) on 4 vCPUs (Intel Xeon).", "r²SCAN single point with band energies, 2 runs (6 atoms, 240 k-points): 18 s (bands at 335 k-points) and 23 s (bands at 1,058 k-points) on 16 vCPUs (Intel Xeon).", "r²SCAN single point with band energies, 2 runs (6 atoms, 240 k-points, bands at 40 k-points): 16 to 19 s each on 4 vCPUs (Intel Xeon).", "r²SCAN+SOC single point with band energies, 11 runs (6 atoms, 280 k-points): from 22 s (bands at 11 k-points) to 48 s (bands at 148 k-points) on 16 vCPUs (Intel Xeon), summing to 6.1 min.", "Gaussian-process model of a hybrid's correction to the bands, 4 runs: 3 to 5 s each on 4 vCPUs (Intel Xeon), summing to 16 s.", "HSE06+SOC single point with band energies, 3 runs (6 atoms, 24 k-points, light settings): from 42 s (bands at 16 k-points) to 1.7 min (bands at 20 k-points) on 16 vCPUs, summing to 3.8 min.", "BoltzTraP2, band interpolation and Boltzmann transport (6 atoms, 6 bands, 824 irreducible k-points): 40 s on 4 vCPUs (Intel Xeon).", "BoltzTraP2, band interpolation and search for valleys (6 atoms, 6 bands, 824 irreducible k-points): 31 s on 4 vCPUs (Intel Xeon).", "Together these used 3.0 vCPU-hours."]}}